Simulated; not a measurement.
{"formula": "YNi3Si3", "space_group": "I4/mmm", "property": "Bader charges", "method": {"name": "r²SCAN, with Bader's analysis of the density", "program": "our DFT code", "known_error": "In our tests on over 100 crystals, our DFT code's and VASP's mean charges of an element differed by 0.01 e in the median, and by about 0.3 e at most, in perchlorates, where our DFT code's match a calculation with all the electrons."}, "notes": ["Sites are numbered by element in the order of the structure's list, and are given only where an element's atoms differ by 0.05 e or more.", "A Bader charge is not an oxidation state: in a salt it's usually smaller, and in an alloy it also counts how the atoms share the space.", "Our own script averages the atoms' charges, and gives any maximum of the density on a bond between two like atoms of a non-metal or metalloid to those atoms.", "Electrons between the atoms, as in an electride, count as an atom's unless the density has a maximum there."], "values": {"mean_charges_e": {"Y": 1.74, "Ni": -0.7, "Si": 0.12}, "charges_of_unlike_sites_e": {"Ni1": -1.06, "Ni2": -0.53, "Si1": 0.59, "Si2": 0.56, "Si3": 0.13, "Si4": -0.33}, "mean_basin_volumes_Å3": {"Y": 14.3, "Ni": 13.4, "Si": 13.5}}, "structure": {"cell": {"a": 3.946, "c": 24.386}, "sites": [["Y", "4e", 0, 0, 0.1531], ["Ni", "4e", 0, 0, 0.2983], ["Ni", "8g", 0, 0.5, 0.0529], ["Si", "2a", 0, 0, 0], ["Si", "2b", 0, 0, 0.5], ["Si", "4d", 0, 0.5, 0.25], ["Si", "4e", 0, 0, 0.3918]], "relaxed_in": "r²SCAN", "starting_structure": "a calculated one, made by putting other elements into a structure from the Materials Project or the Crystallography Open Database and relaxing it with the learned potential PET-OMat"}, "ground_state": {"method": "r²SCAN", "program": "our DFT code", "energy_above_hull_meV_per_atom": 3, "magnetic_order": "none"}, "notes_on_the_results": {"notes": ["The remaining notes are on the crystal's structure and ground state.", "By learned potentials' estimate, a mixture with YNi₆Si₆ (from OQMD, space group P-4b2), which is large and not calculated here, lies about 6 meV per atom below the lowest calculated mixture of competing phases. That is too little for an estimate to count, so the energy above the hull may be too low. The estimate rests on a structure that a learned potential relaxed, and DFT didn't."]}, "run_times": {"this_property": ["Our DFT code, r²SCAN single point with Bader charges (14 atoms, 484 k-points): 56 s on 4 vCPUs (AMD EPYC)."]}}